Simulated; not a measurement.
{"conductor": "Ir (fcc)", "boundary": "Σ25 (710)[001] symmetric tilt boundary", "disorientation_deg": 16.3, "series": ["The resistance of grain boundaries in Ir (fcc): symmetric tilt about [001]", "The resistance of the Σ25 (710)[001] symmetric tilt boundary in cubic conductors"], "method": "Landauer transmission at zero bias between two semi-infinite perfect crystals, from plane-wave PAW DFT in our DFT code, in r²SCAN, PBEsol, LAK (the meta-GGA of Lebeda, Aschebrock and Kümmel) and PBEsol+SOC (with spin–orbit coupling), all on one structure. The junction's potential comes from a slab of 196 atoms, with about 15 Å or more of each crystal, k-points that span 38 Å or more, a Gaussian smearing of 0.1 eV and no search for lower electronic states. In r²SCAN, PBEsol and LAK the program then solved that slab again with Fermi–Dirac occupations at 300 K, on k-points that it chose for an error of 1% in the resistance (126 inequivalent ones in r²SCAN, where the table of runs counts the first run's). Each crystal's potential comes from a bulk run of its own. The plane waves fade out smoothly around 570 eV in r²SCAN, 330 eV in PBEsol, 570 eV in LAK and 330 eV in PBEsol+SOC. The conductance per area, G, is averaged over the electrons' energies at 300 K, with the atoms at rest, and is summed over 314 inequivalent k-points in r²SCAN, which the program refined. With G₁ and G₂ the perfect crystals' ballistic conductances, the specific resistance is 1/G − (1/G₁ + 1/G₂)/2, a formula that takes the arriving electrons' directions to be randomised. 1 fΩ m² is 10⁻¹⁵ Ω m². In PBEsol+SOC we left out the program's second self-consistent run, at 300 K and on refined k-points.", "structure_found_by": "The clean boundary is flat, ordered and at 0 K. 610 trials on interatomic potentials, ranked by the learned potential PET-MAD, proposed its forms. r²SCAN relaxed the best in a periodic bicrystal, whose boundaries are about 12 Å apart, and this is the lowest that ended soundly, or the simplest that ties with it. It was then set between two perfect crystals at r²SCAN's lattice, which were held at the offset of that bicrystal's grains, and r²SCAN relaxed the 24 Å between them again, in a slab with about 7 Å or more of each.", "tests": "On 15 ordered grain boundaries in 11 conductors, 25 Å of each crystal in the slab changed the resistance by at most 0.5%. Relaxing a region about 10 Å thicker around each of those boundaries changed its resistance by at most 2%. As a second code, SIESTA with TBtrans repeated 200 of our smaller ordered boundaries in PBEsol, on the same structures and by the same formula. Of those, 95 had a guest, and 183 were drawn at random. It gave no result on 2 more. Our DFT code's whole resistance differed from SIESTA's by a median 1.3%, and by at most 20%.", "lab_check": "This method missed its lab check. As a share of what measured polycrystals show for each boundary crossed, which is itself uncertain by up to twofold, the median resistance of clean coincidence boundaries was about 90% in Al, 20% in Cu and 20% in Ni. Against less certain measurements it was about 50% in Au and 80% in Mo. Aluminium's coherent twin resisted 9 times as much as in its one measurement, in each of two programs. Earlier studies by this method missed too, as real boundaries in bulk metals resisted more than the calculated ones.", "doubts": ["Some of these results are doubtful; see the notes after them."], "results": {"r²SCAN": {"specific_resistance_fOhm_m2": 0.433, "conductance_per_fOhm_m2": 1.082, "perfect_crystal's_ballistic_conductance_per_fOhm_m2": 2.03, "percent_of_channels_reflected": 46.8, "program's_estimate_of_the_k_sum's_error_in_the_conductance_percent": 0.7}, "PBEsol": {"specific_resistance_fOhm_m2": 0.428, "conductance_per_fOhm_m2": 1.092, "perfect_crystal's_ballistic_conductance_per_fOhm_m2": 2.05, "percent_of_channels_reflected": 46.7, "program's_estimate_of_the_k_sum's_error_in_the_conductance_percent": 0.7}, "LAK": {"specific_resistance_fOhm_m2": 0.451, "conductance_per_fOhm_m2": 1.053, "perfect_crystal's_ballistic_conductance_per_fOhm_m2": 2.0, "percent_of_channels_reflected": 47.5, "program's_estimate_of_the_k_sum's_error_in_the_conductance_percent": 0.7}, "PBEsol+SOC": {"specific_resistance_fOhm_m2": 0.461, "conductance_per_fOhm_m2": 1.021, "perfect_crystal's_ballistic_conductance_per_fOhm_m2": 1.93, "percent_of_channels_reflected": 47.1, "program's_estimate_of_the_k_sum's_error_in_the_conductance_percent": 0.7}}, "range_across_methods_as_percent_of_their_mean": 7.4, "resistivity_that_one_such_boundary_across_a_line_every_10_nm_would_add_uOhm_cm": {"r²SCAN": 4.33, "PBEsol": 4.28, "LAK": 4.51, "PBEsol+SOC": 4.61}, "copper_calculated_likewise": {"boundary": "Σ25 (710)[001] symmetric tilt boundary", "specific_resistance_fOhm_m2": {"r²SCAN": 0.0834, "PBEsol": 0.0826, "LAK": 0.0864}, "this_boundary's_over_that": {"r²SCAN": 5.2, "PBEsol": 5.2, "LAK": 5.2}}, "the_boundary": {"about": "In r²SCAN, for the clean boundary in the periodic bicrystal. A bond joins atoms within 3.28 Å. An atom is disturbed if its neighbours lie, as a root mean square, over a tenth of the shortest bond from their places in either grain.", "lattice_constants_A": [3.845, 3.845, 3.845], "energy_J_m2": 1.893, "excess_volume_A3_per_A2": 0.34, "repeat's_area_A2": 52.3, "the_boundary's_plane_is": "no mirror or glide plane", "disturbed_atoms_per_nm2": 26.8, "net_bonds_missing_per_nm2": 19.1, "shortest_distances_A": {"bicrystal": {"Ir–Ir": 2.36}, "bulk": {"Ir–Ir": 2.72}}}, "its_electrons": {"method": "r²SCAN", "percent_reflected_at_0.15_eV_below_the_Fermi_level_at_it_and_0.15_eV_above": [48, 47, 46], "least_and_most_Bader_charge_e": {"between_the_crystals": {"Ir": [-0.04, 0.04]}, "in_the_lower_crystal": {"Ir": 0.0}}}, "structure": {"repeat_in_the_plane_A": [[3.845, 0.0, 0.0], [0.0, 13.5941, 0.0]], "lower_crystal": {"fills_the_heights_below_A": -0.042, "vectors_A": [[-3.845, 0.0, 0.0], [0.0, -13.5941, 0.0], [1.9225, -1.9032, 0.2719]], "atoms_A": [["Ir", 0.0, 1.886, 5.803]]}, "atoms_between_A": [["Ir", 1.922, 1.073, 0.098], ["Ir", 0.0, 12.767, 0.371], ["Ir", 1.922, 10.86, 0.64], ["Ir", 0.0, 8.952, 0.908], ["Ir", 1.922, 7.046, 1.179], ["Ir", 0.0, 5.145, 1.451], ["Ir", 1.922, 3.242, 1.726], ["Ir", 0.0, 1.345, 1.998], ["Ir", 1.922, 13.038, 2.269], ["Ir", 0.0, 11.13, 2.535], ["Ir", 1.922, 9.226, 2.804], ["Ir", 0.0, 7.313, 3.077], ["Ir", 1.922, 5.408, 3.359], ["Ir", 0.0, 3.513, 3.628], ["Ir", 1.922, 1.622, 3.91], ["Ir", 0.0, 13.313, 4.173], ["Ir", 1.922, 11.409, 4.423], ["Ir", 0.0, 9.494, 4.706], ["Ir", 1.922, 7.585, 4.97], ["Ir", 0.0, 5.676, 5.257], ["Ir", 1.922, 3.781, 5.57], ["Ir", 0.0, 1.893, 5.82], ["Ir", 1.922, 13.588, 6.083], ["Ir", 0.0, 11.698, 6.333], ["Ir", 1.922, 9.776, 6.565], ["Ir", 0.0, 7.854, 6.864], ["Ir", 1.922, 5.935, 7.155], ["Ir", 0.0, 4.033, 7.497], ["Ir", 1.922, 2.165, 7.769], ["Ir", 0.0, 0.319, 7.995], ["Ir", 1.922, 11.977, 8.21], ["Ir", 0.0, 10.04, 8.432], ["Ir", 1.922, 8.118, 8.743], ["Ir", 0.0, 6.198, 9.042], ["Ir", 1.922, 4.297, 9.388], ["Ir", 0.0, 2.477, 9.818], ["Ir", 1.922, 0.591, 9.967], ["Ir", 0.0, 12.273, 10.046], ["Ir", 1.922, 10.269, 10.259], ["Ir", 0.0, 8.337, 10.612], ["Ir", 1.922, 6.435, 10.783], ["Ir", 1.922, 2.785, 11.753], ["Ir", 0.0, 0.774, 11.951], ["Ir", 1.922, 12.393, 11.954], ["Ir", 0.0, 10.568, 11.957], ["Ir", 0.0, 4.649, 12.564], ["Ir", 1.922, 6.563, 13.133], ["Ir", 0.0, 8.395, 13.318], ["Ir", 1.922, 10.317, 13.665], ["Ir", 0.0, 12.298, 13.853], ["Ir", 1.922, 0.596, 13.94], ["Ir", 0.0, 2.471, 14.125], ["Ir", 1.922, 4.334, 14.447], ["Ir", 0.0, 6.229, 14.858], ["Ir", 1.922, 8.17, 15.195], ["Ir", 0.0, 10.071, 15.491], ["Ir", 1.922, 12.015, 15.707], ["Ir", 0.0, 0.346, 15.911], ["Ir", 1.922, 2.209, 16.108], ["Ir", 0.0, 4.068, 16.426], ["Ir", 1.922, 5.958, 16.753], ["Ir", 0.0, 7.879, 17.048], ["Ir", 1.922, 9.82, 17.358], ["Ir", 0.0, 11.72, 17.597], ["Ir", 1.922, 0.032, 17.819], ["Ir", 0.0, 1.937, 18.07], ["Ir", 1.922, 3.814, 18.36], ["Ir", 0.0, 5.705, 18.657], ["Ir", 1.922, 7.61, 18.933], ["Ir", 0.0, 9.528, 19.22], ["Ir", 1.922, 11.447, 19.493], ["Ir", 0.0, 13.355, 19.738], ["Ir", 1.922, 1.653, 20.001], ["Ir", 0.0, 3.544, 20.278], ["Ir", 1.922, 5.442, 20.558], ["Ir", 0.0, 7.348, 20.835], ["Ir", 1.922, 9.256, 21.106], ["Ir", 0.0, 11.168, 21.38], ["Ir", 1.922, 13.073, 21.644], ["Ir", 0.0, 1.379, 21.913], ["Ir", 1.922, 3.278, 22.189], ["Ir", 0.0, 5.177, 22.46], ["Ir", 1.922, 7.082, 22.73], ["Ir", 0.0, 8.989, 23.003], ["Ir", 1.922, 10.895, 23.27], ["Ir", 0.0, 12.798, 23.541]], "upper_crystal": {"fills_the_heights_above_A": 23.683, "vectors_A": [[3.845, 0.0, 0.0], [0.0, 13.5941, 0.0], [-1.9225, 1.9032, 0.2719]], "atoms_A": [["Ir", 0.0, 11.708, 17.565]]}}, "notes_on_the_results": {"doubts": ["In the transmission's longer slab r²SCAN leaves a force of 0.12 eV/Å on a relaxed atom."]}, "run_times": ["r²SCAN relaxation between two leads, in our DFT code (138 atoms): 26 s on one H200.", "r²SCAN transmission in our DFT code (196 atoms): 4,339 s on one H200.", "PBEsol transmission in our DFT code (196 atoms): 508 s on one H200.", "LAK transmission in our DFT code (196 atoms): 4,511 s on one H200.", "transmission in our DFT code, with no result as it passed its time limit: 7,204 s on one H200.", "PBEsol+SOC transmission in our DFT code, in which at least one calculation stopped for want of memory: 445 s on 32 vCPUs (AMD EPYC).", "PBEsol+SOC transmission in our DFT code (196 atoms): 917 s on one H200."]}